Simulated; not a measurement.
{"formula": "Mg2MnIr5B2", "space_group": "P4/mbm", "property": "magnetic moments under pressure", "method": {"name": "r²SCAN, from cells of slightly less and more volume with the shape and atoms relaxed, at 0 K", "program": "dft", "known_error": "In our tests of r²SCAN on three strongly magnetic metals, the net moment's fall with pressure was within 12% of the measured one in two of them, but three times too small in YFe₂, and in 29 crystals whose d ln m/d ln V was 1 or more, another meta-GGA found no magnetic order in half, and typically differed by a factor of two in the rest."}, "notes": ["The values leave out spin–orbit coupling.", "The remaining notes are on the crystal's structure and ground state.", "r²SCAN can give a metal moments that are too large, or that the real one lacks, and can choose the wrong order."], "structure": {"cell": {"a": 9.415, "c": 2.915}, "sites": [["Mg", "4g", 0.177, 0.677, 0], ["Mn", "2a", 0, 0, 0], ["Ir", "2c", 0, 0.5, 0.5], ["Ir", "8j", 0.0708, 0.2155, 0.5], ["B", "4g", 0.375, 0.875, 0]], "relaxed_in": "r²SCAN", "starting_structure": "a calculated one from the Materials Project"}, "values": {"log_moment_slope_with_log_volume": 1.14, "hydrostatic_bulk_modulus_GPa": 221}, "ground_state": {"method": "r²SCAN", "program": "dft", "energy_above_hull_meV_per_atom": 0, "magnetic_order": "antiferromagnetic"}, "notes_on_the_results": {"notes": ["With 2% less and more volume (steps of 0.02 in ln V), and the shape and atoms relaxed, in the same magnetic order, the pressure changes by +4.66 and −4.19 GPa, which is a bulk modulus of 221 GPa. Each 1% of volume changes a by 0.36% and c by 0.27%.", "The integral of the spin density's size, which is 0.42 μB per atom, changes by −2.31% when squeezed and by +2.24% when stretched, so d ln m/d ln V is 1.14."]}, "run_times": {"this_property": ["r²SCAN relaxation in a fixed cell, 5 runs (80 atoms, 96 k-points, spin-polarised): from 4.1 min (2 steps) to 9.1 min (4 steps) on 16 vCPUs (AMD EPYC), summing to 31 min."]}}